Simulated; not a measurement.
{"formula": "MoNiRu2", "space_group": "P4/mmm", "property": "plasma frequency and Fermi velocity", "method": {"name": "r²SCAN", "program": "The DFT code and BoltzTraP2 26.3.1", "known_error": "In our tests on 28 metals, its plasma frequencies missed the measured ones by 13% in the median and were mostly too high, most of all in the magnets Fe and FeSn, at 1.7 and 2.6 times the measured."}, "notes": ["BoltzTraP2 interpolated the bands from 855 irreducible k-points. The sums over the Fermi surface are at 300 K, without spin–orbit coupling. The plasma frequency is Drude's, unscreened. All electrons are taken to have one mean free path λ, which isn't calculated. Correlations that make electrons heavier are left out."], "values": {"plasma_frequency_eV": 6.0, "rms_fermi_velocity_1e5_m_per_s": 5.7, "resistivity_times_mean_free_path_1e-16_ohm_m2": 8.47, "lowest_plasma_frequency_eV": 5.67, "highest_plasma_frequency_eV": 6.16, "resistivity_times_mean_free_path_along_best_axis_1e-16_ohm_m2": 7.91, "resistivity_times_mean_free_path_along_worst_axis_1e-16_ohm_m2": 9.85}, "structure": {"cell": {"a": 3.807, "c": 3.65}, "sites": [["Mo", "1a", 0, 0, 0], ["Ni", "1c", 0.5, 0.5, 0], ["Ru", "2e", 0, 0.5, 0.5]], "relaxed_in": "r²SCAN", "starting_structure": "a calculated one from the Alexandria database"}, "ground_state": {"method": "r²SCAN", "program": "dft", "energy_above_hull_meV_per_atom": 49, "magnetic_order": "none"}, "notes_on_the_results": {"notes": ["The plasma frequency is 6.16 eV in the ab plane and 5.67 along c, with a root mean square of 6.00. On their own k-mesh, these sums have 0.56 states per eV and atom at the Fermi level.", "The resistivity times λ is 7.91 × 10⁻¹⁶ Ω m² in the ab plane and 9.85 along c, with a harmonic mean of 8.47."]}, "run_times": {"this_property": ["r²SCAN single point with band energies, 5 runs (4 atoms, 800 k-points): from 6 s (bands at 135 k-points) to 12 s (bands at 855 k-points) on 4 vCPUs, summing to 47 s.", "BoltzTraP2, band interpolation and Boltzmann transport, 3 runs (4 atoms, 8 bands): from 10 s (135 irreducible k-points) to 24 s (855 irreducible k-points) on 4 vCPUs (AMD EPYC), summing to 54 s.", "Together these used 6.7 vCPU-minutes."]}}